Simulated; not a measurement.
{"formula": "ErZrSb", "space_group": "I4/mmm", "property": "surface energy and work function", "of": {"face": "(1 0 1)", "terminations": ["half a plane of Er, with Zr at 0.73 Å beneath it as cut", "half a plane of Er, with Sb at 0.78 Å beneath it as cut"]}, "method": {"name": "r²SCAN on a slab", "program": "our DFT code", "known_error": "In our r²SCAN tests on four faces of Fe and Ni, work functions were 0.25 to 1.0 eV too low, and Fe's mean surface energy matched measurement; other magnets' are untested."}, "notes": ["The slab was started in the crystal's magnetic order, and no other was tried at the face.", "The surface stress is rough: in our test on one face of a metal, it went from 0.8 to 1.9 N/m with the mesh and the thickness.", "The cut leaves half of one plane on each side, and a face that ends in a whole plane can have very different values.", "The slab's two sides differ, so its energy and stress are their means, and any pair of numbers is in the order of the terminations.", "The slab is bare and stoichiometric. A learned potential (PET-OMat) chose its cut and starting positions, from which r²SCAN relaxed it, with its middle held. A reconstruction may have been missed, and no other thickness was tried.", "The values leave out spin–orbit coupling.", "The remaining notes are on the crystal's structure and ground state.", "Er is calculated as trivalent, with its 4f electrons held in the core, so their moment and levels are left out. Its PAW file is pslibrary's, regenerated with an added f projector that was set by agreement with VASP.", "The ground state's values with spin–orbit coupling are our DFT code's without it, plus the changes that VASP finds in r²SCAN, since our DFT code can't add it with our PAW files that hold 4f electrons in the core."], "caution": "Some of these results are doubtful; see the notes after them.", "structure": {"cell": {"a": 4.252, "c": 16.484}, "sites": [["Er", "4e", 0, 0, 0.1761], ["Zr", "4c", 0, 0.5, 0], ["Sb", "4e", 0, 0, 0.3655]], "relaxed_in": "r²SCAN", "starting_structure": "a calculated one from the Materials Project", "slab": {"atoms": 36, "thickness_A": 12.4, "surface_cell": {"a": 4.25, "b": 17.02, "gamma": 90.0}}}, "values": {"mean_surface_energy_J_per_m2": 1.47, "work_function_eV": [3.28, 3.51], "mean_tensile_surface_stress_averaged_over_directions_N_per_m": 1.1, "outer_atoms_move_out_from_slab_middle_A": [{"Er": -0.11}, {"Er": -0.39}]}, "ground_state": {"method": "r²SCAN", "program": "our DFT code", "energy_above_hull_meV_per_atom": 0, "magnetic_order_without_4f_moments": "ferromagnetic", "kind_of_order_is_decided_in_this_method": false}, "notes_on_the_results": {"notes": ["Those differ slightly, which adds to the error of any difference between the runs, and can by itself fail a check.", "The final run, on a finer mesh than the relaxation's, leaves forces of up to 0.18 eV/Å, so the moves are rough.", "The cut breaks 12.4 Er–Sb (3.08 to 3.12 Å), 8.3 Er–Zr (3.60 Å), 5.5 Er–Er (3.87 Å), 5.5 Zr–Sb (3.07 Å) and 5.5 Zr–Zr (3.01 Å) bonds per nm², for the two new faces together.", "Another cut of this face gives 1.41 J/m², as the mean of its two sides.", "Another cut of this face gives 1.51 J/m².", "The remaining notes are on the crystal's structure and ground state.", "The magnetic order is undecided, since the lowest states are too close to rank with confidence. DFT often gives a metal weak moments, outside its 4f shells, that the real one lacks, so this one's may not be real. In the real crystal, ordered 4f spins can induce such weak moments, and set their order."]}, "run_times": {"this_property": ["The learned potential PET-OMat, first guess at the structure, which DFT may not use (6 atoms): 9 s on 4 vCPUs (AMD EPYC).", "The learned potential PET-OMat, screening and relaxations of candidate slabs, 3 runs (at most 96 atoms): from 26 s (1 face) to 1.7 min (12 faces) on 16 vCPUs (AMD EPYC), summing to 2.7 min.", "Our DFT code, r²SCAN relaxation in a fixed cell, 5 runs (spin-polarised, cell with vacuum): from 32 s (12 atoms, 81 k-points, 4 steps) to 13 min (36 atoms, 27 k-points, 6 steps) on 16 vCPUs (Intel Xeon), summing to 26 min.", "Our DFT code, r²SCAN single point, 2 runs: 61 s (12 atoms, 169 k-points, cell with vacuum) and 81 s (6 atoms, 1,352 k-points) on 4 vCPUs (Intel Xeon).", "Our DFT code, r²SCAN single point, 15 runs (spin-polarised): from 73 s (6 atoms, 1,352 k-points) to 26 min (36 atoms, 52 k-points, cell with vacuum) on 16 vCPUs (Intel Xeon), summing to 1.8 h.", "Our DFT code, r²SCAN relaxation in a fixed cell (18 atoms, 45 k-points, spin-polarised, cell with vacuum, 5 steps): 26 min on 16 vCPUs (Intel Xeon).", "Our DFT code, r²SCAN relaxation in a fixed cell (36 atoms, 27 k-points, spin-polarised, cell with vacuum, 5 steps): 68 min on 32 vCPUs (Intel Xeon).", "Our DFT code, r²SCAN relaxation in a fixed cell, with its SCF unconverged (36 atoms, 27 k-points, spin-polarised, cell with vacuum): 19 min on 16 vCPUs (Intel Xeon).", "Together these used 85 vCPU-hours.", "These runs were for 6 cuts of its faces together."]}}